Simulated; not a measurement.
{"formula": "Cr2F5", "space_group": "C2/c", "property": "quasiparticle band gap", "method": {"name": "G₀W₀ from r²SCAN, without phonons or spin–orbit coupling, but for the values that name the coupling", "program": "VASP 6.6.1", "known_error": "In our tests on 16 magnetic insulators of 3d metals, G₀W₀ from r²SCAN missed the measured gap, mostly an optical one, by 0.35 eV on average and by 1.1 at worst, and was usually too narrow."}, "notes": ["The d orbitals of Cr are filled as in the ground state, but neither r²SCAN nor G₀W₀ has a U.", "Whether the gap is direct is judged in the zone of the magnetic cell, which is twice as large as the crystal's primitive cell and folds its bands.", "Excitations within a partly filled d shell can absorb light far below this gap.", "VASP gives the quasiparticle levels, in the ground state's magnetic order, and our own scripts extrapolate them in k-points and basis and interpolate them between k-points.", "The remaining notes are on the crystal's structure and ground state.", "r²SCAN+U can choose the wrong magnetic order, or give one to a crystal that really has none."], "caution": "Some of these results are doubtful; see the notes after them.", "structure": {"cell": {"a": 7.809, "b": 7.456, "c": 7.131, "beta": 120.53}, "sites": [["Cr", "4c", 0.25, 0.25, 0], ["Cr", "4d", 0.25, 0.25, 0.5], ["F", "4e", 0, 0.1842, 0.25], ["F", "8f", 0.1326, 0.2232, 0.6787], ["F", "8f", 0.1811, 0.4957, 0.4603]], "relaxed_in": "r²SCAN+U (U = 1 eV on Cr)", "starting_structure": "a measured one from the Crystallography Open Database"}, "values": {"band_gap_eV": 3.24, "gap_type": "direct, or nearly so", "least_direct_gap_eV": 3.24, "numerical_error_eV": 0.22, "band_gap_with_spin_orbit_eV": 3.24, "band_gap_in_r²SCAN_eV": 0.79, "quasiparticle_weight_at_valence_top": 0.67, "quasiparticle_weight_at_conduction_bottom": 0.7}, "ground_state": {"method": "r²SCAN+U", "program": "our DFT code", "energy_above_hull_meV_per_atom": 10, "band_gap_eV": 1.18, "magnetic_order": "antiferromagnetic"}, "notes_on_the_results": {"notes": ["Other k-points, in another valley or along a flat band, lie so near an edge in energy that whether the gap is direct is too close to tell.", "By their charge within the atoms' spheres, the states at the top are 74% Cr d, and those at the bottom 85% Cr d. In these runs r²SCAN's own gap is 0.79 eV, and these two states lie 0.87 eV apart in it. The electrons' permittivity ε∞, in the RPA on r²SCAN's orbitals, is 2.9 on the finest mesh. The quasiparticles' weights Z are 0.67 at the top and 0.70 at the bottom.", "Convergence: meshes of 2, 8 and 12 k-points, with the screening and the empty bands cut off at 100 eV, put the two edge states 3.62 eV apart. Extrapolating the mesh changes that by 0.00 eV, and extrapolating the basis by −0.37 eV. These steps are numerical, and only their sum is G₀W₀'s gap. The basis's effect was found on a coarse mesh, in the chemical cell with parallel spins, with cutoffs of up to 330 eV, and carried to these states by a fit on their orbitals. The gap's numerical error is about ±0.22 eV, mostly from the basis.", "With spin–orbit coupling and the spins along c, the gap is 3.24 eV. The shifts are those of like states in PBEsol+U, at the edges' k-points and others near them in energy. They are found in a fixed potential, so any reordering of the d orbitals is left out. Self-consistent r²SCAN+U was tried first, but didn't finish, or didn't reach this state or find its like levels.", "The remaining notes are on the crystal's structure and ground state.", "The lowest calculated mixture of competing phases rests on the fitted energy of Cr, with which that metal's compounds are usually off by 0.1 eV for each of its atoms, and seldom by over 0.3. Alloys and other metal-rich compounds of Cr are left out in r²SCAN+U, and one of them might lower the mixture.", "In rougher runs, whose k-points may differ, another magnetic order lies only 0.6 meV per Cr above the one that is given, and has a gap in r²SCAN+U that is about 0.4 eV wider."]}, "run_times": {"this_property": ["Our DFT code, r²SCAN+U single point with band energies (28 atoms, 120 k-points, bands at 4 k-points, spin-polarised): 18 s on 16 vCPUs (AMD EPYC)."]}}